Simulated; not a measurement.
{"formula": "Na3SbSe4", "space_group": "I-43m", "property": "Raman spectrum", "method": {"name": "harmonic modes at Γ, from force constants by displacements in r²SCAN+rVV10, and Born charges and Raman tensors by perturbation theory in r²SCAN, with Placzek's formula for a powder's areas at 532 nm and 300 K, off resonance", "program": "The DFT code, with our own scripts for the modes, their symmetries and their areas", "known_error": "In our tests on 40 insulators, half of 110 measured Raman lines were met within 1.4%, and nine in ten within 7%; the line of largest area was the one that is measured strongest in 8 of 10 crystals (whose spectra we took from memory), and no efficiency was set against a measured one."}, "notes": ["Strongest means of largest area. Widths aren't calculated, and a narrow line may stand taller.", "Only a few kinds of bond are examined in naming a mode's motion, so it may also stretch others.", "Stability away from Γ wasn't calculated.", "The values leave out spin–orbit coupling.", "The remaining notes are on the crystal's structure and ground state.", "The gap in r²SCAN+rVV10 is typically 20 to 30% too narrow, by our tests."], "caution": "Some of these results are doubtful; see the notes after them.", "values": {"lines_allowed_by_symmetry": 6, "strongest_line_cm-1": 206, "strongest_line_percent_of_area": 59, "strongest_line_efficiency_1e-9_per_cm_per_sr": 6800, "total_efficiency_1e-9_per_cm_per_sr": 11000, "lines": [{"frequency_cm-1": 63, "symmetry": "T2", "area_percent_of_strongest": 9, "kinetic_energy_and_motion": "Na 83%"}, {"frequency_cm-1": 102, "symmetry": "E", "area_percent_of_strongest": 1, "kinetic_energy_and_motion": "Se 100%; bends SbSe₄ groups"}, {"frequency_cm-1": 111, "symmetry": "T2", "area_percent_of_strongest": 45, "kinetic_energy_and_motion": "Se 64%, Sb 21%, Na 15%; bends SbSe₄ groups"}, {"frequency_cm-1": 157, "symmetry": "T2", "area_percent_of_strongest": 2, "kinetic_energy_and_motion": "Na 88%"}, {"frequency_cm-1": 206, "symmetry": "A1", "area_percent_of_strongest": 100, "kinetic_energy_and_motion": "Se 100%; stretches Sb–Se symmetrically"}, {"frequency_cm-1": 255, "symmetry": "T2", "area_percent_of_strongest": 13, "kinetic_energy_and_motion": "Se 55%, Sb 44%; stretches Sb–Se antisymmetrically"}], "optical_modes_by_where_symmetry_allows_them": {"Raman": "A1 + E", "Raman and infrared": "4T2", "neither Raman nor infrared": "2T1"}, "mean_electronic_permittivity": 5.45}, "structure": {"cell": {"a": 7.425}, "sites": [["Na", "6b", 0, 0.5, 0.5], ["Sb", "2a", 0, 0, 0], ["Se", "8c", 0.1936, 0.1936, 0.1936]], "relaxed_in": "r²SCAN+rVV10", "starting_structure": "a measured one from the Crystallography Open Database"}, "ground_state": {"method": "r²SCAN+rVV10", "program": "dft", "energy_above_hull_meV_per_atom": 0, "magnetic_order": "none"}, "notes_on_the_results": {"notes": ["In the vibration at 206 cm⁻¹, with the largest move of an atom taken as 0.1 Å, the first-order changes of length include +0.10 Å for Sb–Se (2.49 Å long) and −0.05 to +0.01 Å for Na–Se (3.05 to 3.52 Å long, and changing most at 3.52).", "With a least direct gap of only 1.37 eV in r²SCAN+rVV10, the Raman strengths are rough, and in our test a gap of 1.2 eV gave ZnO the wrong strongest line. They grow fast as a gap narrows, so any error in the gap shows in them, and a laser of 2.33 eV that is near the real gap, or above it, gives other strengths, by resonance.", "Polar modes are given at their transverse frequencies, with only the Raman area that is scattered within about 15 cm⁻¹ of those. Their longitudinal and oblique waves scatter at other frequencies, up to 267 cm⁻¹, and are left out of the lines, the total and the shares."]}, "run_times": {"this_property": ["r²SCAN+rVV10 finite-difference Γ-point phonons with their ground state (8 atoms, 5×5×5 k-mesh): 23 s on 16 vCPUs (AMD EPYC).", "r²SCAN DFPT permittivity and Born charges with their ground state (8 atoms, 5×5×5 k-mesh, further k-points of its own for the field's response): 19 s on 4 vCPUs (Intel Xeon 6975P-C).", "r²SCAN DFPT Raman tensors and χ⁽²⁾ with their ground state (8 atoms, 4×4×4 k-mesh, further k-points of its own for the field's response): 65 s on 16 vCPUs (AMD EPYC).", "Together these used 25 vCPU-minutes."]}}